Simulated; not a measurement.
{"material": "amorphous Mg₂Sc₂O₅ on 4H-SiC", "family": "amorphous insulators on GaN and silicon carbide", "design": {"channel": "4H-SiC", "host": "Mg", "guest": "Sc", "share": 0.5, "nitrogen": 0}, "what": "one cell of amorphous Mg₂Sc₂O₅", "formula": "Mg26Sc26O65", "method": "Quenched from the melt with the learned potential PET-MAD, which also gave the vibrations, and relaxed with its cell in r²SCAN (our DFT code). The gap with vibrations is from one snapshot, so its difference from the gap at rest is noisy. A gap is at Γ. It passes over one filled level for every 20 anions, and up to as many empty ones that are spread over fewer than ten atoms. The optical permittivity is from r²SCAN in VASP.", "check_against_measurements": {"summary": "Barriers for holes were compared with 18 photoemission values from three groups, mostly of simple oxides on GaN. A change of insulator within one group's values was 0.63 eV off, against 1.03 eV for predicting no change, but among the metal oxides alone it was hardly better than predicting no change. Barriers for electrons failed the same check (1.6 eV off, no better than no change), and oxynitrides, the interface's own dipole and the other properties are unchecked.", "properties": {"barrier for holes": {"bar": "missed, with an error in a change of 0.63 eV, where 0.5 was allowed and predicting no change gives 1.03", "least_change_taken_as_resolved": "0.65 eV"}}, "failed": {"barrier for electrons": "an error in a change of 1.63 eV, against a bar of 0.50 and 1.60 for predicting no change"}}, "known_limit": "Against 12 measured cases on GaN and SiC, ten of this method's conduction edges were within about 0.8 eV, as often high as low. MgO's was about 3 eV too low, and that of an oxide of Al and Ti 1.5 eV too high. So a change in the barrier for electrons between insulators was no better than predicting none.", "caveats": ["By our own rule, a cell is partly crystallised if its cations' strongest Bragg peak is over half a perfect crystal's. Glassy ones have 0.15 to 0.4 of it, and some lie between.", "The hybrid's gaps of these glasses can miss those of real films by about 2 eV either way. Silica's is 9.9 eV against a measured 8.9 (Afanas'ev and Stesmans, 2000), and MgO's barriers on GaN are 2.3 eV for holes and 0.1 for electrons, against a measured 1.2 and 2.8 (Supardan and colleagues, 2019)."], "quench_ps": 14.7, "partly_crystallised": true, "density_g_cm3": 3.328, "optical_permittivity_zz": 3.548, "gap_ev": {"r2scan": 4.068, "hse06": 5.065, "dielectric_dependent_pbe0": 6.093, "dielectric_dependent_pbe0_with_vibrations": 5.63}, "cations": {"Mg": {"anions_around": 4.615, "median_bond_angstrom": 2.022}, "Sc": {"anions_around": 5.846, "median_bond_angstrom": 2.105}}, "largest_force_left_ev_angstrom": 0.023, "structure_from_learned_potential": {"lattice_angstrom": [[11.265, 0.0, 0.0], [0.0, 11.265, 0.0], [0.0, 0.0, 11.265]], "sites_fractional": [["O", 0.4453, 0.2008, 0.1903], ["Mg", 0.5869, 0.7516, 0.7902], ["O", 0.5087, 0.7993, 0.1656], ["O", 0.8811, 0.0323, 0.2878], ["Mg", 0.907, 0.7545, 0.1611], ["O", 0.2571, 0.2977, 0.9835], ["Mg", 0.2622, 0.548, 0.3977], ["Sc", 0.5714, 0.2012, 0.7637], ["O", 0.821, 0.6147, 0.2402], ["Mg", 0.7442, 0.0096, 0.175], ["Sc", 0.1854, 0.8715, 0.0143], ["O", 0.2527, 0.0824, 0.7782], ["O", 0.5786, 0.5773, 0.8774], ["Sc", 0.7171, 0.0143, 0.8914], ["O", 0.5989, 0.5387, 0.181], ["O", 0.6893, 0.2037, 0.9187], ["O", 0.7641, 0.8443, 0.2239], ["O", 0.9517, 0.2358, 0.175], ["Sc", 0.358, 0.364, 0.1263], ["Mg", 0.968, 0.3156, 0.7682], ["O", 0.9983, 0.1359, 0.7186], ["O", 0.3596, 0.7819, 0.9524], ["O", 0.1395, 0.3533, 0.7229], ["O", 0.2032, 0.658, 0.6499], ["O", 0.8587, 0.3986, 0.3679], ["Mg", 0.2769, 0.3119, 0.3662], ["Sc", 0.8829, 0.5568, 0.6644], ["Sc", 0.9179, 0.5085, 0.9837], ["Mg", 0.4944, 0.8718, 0.3393], ["Mg", 0.4155, 0.9911, 0.7724], ["O", 0.7856, 0.4172, 0.06], ["Sc", 0.8504, 0.1522, 0.595], ["O", 0.3768, 0.5109, 0.5295], ["Mg", 0.18, 0.4164, 0.8851], ["Sc", 0.825, 0.2375, 0.0413], ["O", 0.2133, 0.0741, 0.5451], ["O", 0.9949, 0.5618, 0.5202], ["Mg", 0.0834, 0.7188, 0.5369], ["O", 0.5741, 0.0312, 0.3889], ["Sc", 0.2347, 0.4857, 0.6374], ["O", 0.2274, 0.744, 0.1575], ["O", 0.2404, 0.7169, 0.4272], ["O", 0.4896, 0.083, 0.6425], ["Sc", 0.5532, 0.1895, 0.0427], ["O", 0.9378, 0.7153, 0.7237], ["Sc", 0.9923, 0.0629, 0.8906], ["O", 0.7032, 0.2063, 0.1995], ["Mg", 0.2849, 0.132, 0.9388], ["O", 0.7163, 0.5404, 0.6011], ["Mg", 0.7584, 0.4545, 0.2325], ["Mg", 0.5098, 0.5215, 0.333], ["O", 0.4678, 0.8789, 0.5174], ["O", 0.0051, 0.7664, 0.325], ["O", 0.88, 0.3489, 0.6169], ["O", 0.8181, 0.9893, 0.5257], ["Sc", 0.3851, 0.0484, 0.4891], ["Mg", 0.0709, 0.0413, 0.4442], ["O", 0.5633, 0.6898, 0.3824], ["O", 0.4065, 0.2239, 0.4408], ["O", 0.8541, 0.0554, 0.0236], ["O", 0.1738, 0.4075, 0.4662], ["O", 0.3249, 0.9963, 0.0584], ["Mg", 0.4282, 0.4889, 0.9137], ["Sc", 0.5746, 0.204, 0.3401], ["O", 0.317, 0.8502, 0.7071], ["O", 0.9259, 0.4787, 0.8155], ["O", 0.1015, 0.912, 0.8501], ["Sc", 0.4813, 0.91, 0.0233], ["Sc", 0.8558, 0.2023, 0.3249], ["O", 0.5044, 0.3646, 0.0111], ["Mg", 0.9017, 0.6317, 0.3879], ["Mg", 0.168, 0.1904, 0.6724], ["Mg", 0.855, 0.8833, 0.3774], ["O", 0.8789, 0.6762, 0.0016], ["O", 0.3421, 0.9611, 0.3286], ["O", 0.4618, 0.1281, 0.8943], ["Sc", 0.8595, 0.8548, 0.6399], ["O", 0.2165, 0.2542, 0.2173], ["O", 0.9848, 0.1938, 0.4605], ["Mg", 0.581, 0.5195, 0.7093], ["Sc", 0.3758, 0.7359, 0.5668], ["Mg", 0.4709, 0.3613, 0.5294], ["Sc", 0.1727, 0.8277, 0.3021], ["O", 0.9694, 0.2553, 0.9325], ["O", 0.3336, 0.5354, 0.0529], ["O", 0.5076, 0.6697, 0.6601], ["Sc", 0.1685, 0.9485, 0.6866], ["O", 0.5403, 0.3546, 0.6869], ["O", 0.1266, 0.0041, 0.2778], ["O", 0.5903, 0.3875, 0.402], ["O", 0.6815, 0.8351, 0.6585], ["O", 0.1316, 0.6961, 0.9275], ["O", 0.7286, 0.2081, 0.4661], ["O", 0.6174, 0.0167, 0.0594], ["Mg", 0.6535, 0.7001, 0.5388], ["Mg", 0.3893, 0.6893, 0.105], ["Mg", 0.1729, 0.6019, 0.0685], ["Sc", 0.9669, 0.7829, 0.8908], ["O", 0.8646, 0.9271, 0.8267], ["O", 0.0176, 0.8652, 0.074], ["O", 0.7127, 0.0986, 0.712], ["O", 0.0826, 0.4588, 0.0369], ["O", 0.0487, 0.8911, 0.5591], ["O", 0.3525, 0.4559, 0.2859], ["O", 0.8198, 0.7475, 0.4887], ["Mg", 0.6324, 0.4853, 0.0187], ["Mg", 0.7337, 0.3848, 0.5049], ["O", 0.1177, 0.0904, 0.0289], ["Sc", 0.284, 0.081, 0.2113], ["Mg", 0.9978, 0.0272, 0.155], ["Sc", 0.0956, 0.2699, 0.0795], ["Sc", 0.6591, 0.7025, 0.2307], ["Sc", 0.2675, 0.7004, 0.8168], ["Sc", 0.6314, 0.9886, 0.5687], ["Sc", 0.9968, 0.3772, 0.4794], ["O", 0.3005, 0.5181, 0.8062], ["O", 0.5616, 0.905, 0.8614]]}, "structure_after_r2scan": {"lattice_angstrom": [[11.297, 0.066, -0.162], [0.066, 11.226, 0.021], [-0.162, 0.021, 11.18]], "sites_fractional": [["O", 0.4481, 0.2018, 0.1925], ["Mg", 0.579, 0.751, 0.7895], ["O", 0.517, 0.7952, 0.1623], ["O", 0.8924, 0.0327, 0.2976], ["Mg", 0.9173, 0.7532, 0.1722], ["O", 0.2467, 0.306, 0.9656], ["Mg", 0.2609, 0.561, 0.3754], ["Sc", 0.5625, 0.2006, 0.7717], ["O", 0.8287, 0.6143, 0.2404], ["Mg", 0.7546, 0.0087, 0.178], ["Sc", 0.1975, 0.8649, 0.0125], ["O", 0.2466, 0.0793, 0.7774], ["O", 0.5709, 0.5766, 0.8771], ["Sc", 0.7173, 0.0115, 0.8936], ["O", 0.6054, 0.5358, 0.1839], ["O", 0.6867, 0.199, 0.9215], ["O", 0.7724, 0.8444, 0.2314], ["O", 0.9519, 0.242, 0.1772], ["Sc", 0.3568, 0.368, 0.1122], ["Mg", 0.9682, 0.3089, 0.7643], ["O", 0.9946, 0.1333, 0.7204], ["O", 0.364, 0.784, 0.9508], ["O", 0.1245, 0.3498, 0.6799], ["O", 0.1972, 0.6794, 0.6467], ["O", 0.8608, 0.4067, 0.3755], ["Mg", 0.2779, 0.3248, 0.3549], ["Sc", 0.8905, 0.5529, 0.6718], ["Sc", 0.9216, 0.5106, 0.9862], ["Mg", 0.4947, 0.8689, 0.3406], ["Mg", 0.4115, 0.9922, 0.7753], ["O", 0.7846, 0.4201, 0.0504], ["Sc", 0.8435, 0.1489, 0.5976], ["O", 0.3583, 0.5172, 0.5234], ["Mg", 0.1545, 0.4278, 0.8687], ["Sc", 0.8247, 0.238, 0.0406], ["O", 0.2104, 0.0599, 0.544], ["O", 0.0071, 0.5598, 0.5378], ["Mg", 0.083, 0.7308, 0.5156], ["O", 0.5679, 0.0371, 0.3986], ["Sc", 0.2081, 0.5021, 0.6158], ["O", 0.2458, 0.7322, 0.1595], ["O", 0.2435, 0.7275, 0.4214], ["O", 0.4828, 0.0857, 0.6464], ["Sc", 0.5571, 0.1858, 0.0523], ["O", 0.9234, 0.7103, 0.7408], ["Sc", 0.9935, 0.0635, 0.8917], ["O", 0.7051, 0.2083, 0.2006], ["Mg", 0.2805, 0.1356, 0.9364], ["O", 0.72, 0.5371, 0.6109], ["Mg", 0.7695, 0.4561, 0.2253], ["Mg", 0.5138, 0.5218, 0.3327], ["O", 0.4659, 0.8786, 0.5192], ["O", 0.0131, 0.7588, 0.3391], ["O", 0.8717, 0.3481, 0.6237], ["O", 0.8054, 0.986, 0.5298], ["Sc", 0.3814, 0.0484, 0.4877], ["Mg", 0.0654, 0.0391, 0.4402], ["O", 0.57, 0.6902, 0.3822], ["O", 0.3964, 0.228, 0.4427], ["O", 0.8602, 0.0536, 0.0303], ["O", 0.1617, 0.4238, 0.4324], ["O", 0.3259, 0.9953, 0.0582], ["Mg", 0.4213, 0.4569, 0.8807], ["Sc", 0.5717, 0.2082, 0.3484], ["O", 0.3231, 0.8496, 0.713], ["O", 0.9726, 0.4777, 0.8201], ["O", 0.1011, 0.9118, 0.8561], ["Sc", 0.4839, 0.9109, 0.0239], ["Sc", 0.8581, 0.2054, 0.3265], ["O", 0.504, 0.3566, 0.0055], ["Mg", 0.9046, 0.6178, 0.395], ["Mg", 0.1609, 0.1818, 0.6623], ["Mg", 0.8588, 0.8808, 0.3879], ["O", 0.8886, 0.6791, 0.0096], ["O", 0.3461, 0.9598, 0.3221], ["O", 0.4582, 0.1251, 0.9001], ["Sc", 0.857, 0.851, 0.6459], ["O", 0.2235, 0.2601, 0.2059], ["O", 0.9849, 0.193, 0.4691], ["Mg", 0.5851, 0.519, 0.7124], ["Sc", 0.3711, 0.7373, 0.5673], ["Mg", 0.4548, 0.3671, 0.5412], ["Sc", 0.1742, 0.8317, 0.2876], ["O", 0.9645, 0.2568, 0.9312], ["O", 0.3394, 0.5326, 0.0275], ["O", 0.5072, 0.6645, 0.6554], ["Sc", 0.168, 0.9388, 0.6885], ["O", 0.5109, 0.3631, 0.7124], ["O", 0.1327, 0.0118, 0.2805], ["O", 0.5791, 0.3884, 0.422], ["O", 0.6797, 0.8302, 0.6626], ["O", 0.1378, 0.6946, 0.9264], ["O", 0.7319, 0.2123, 0.4613], ["O", 0.6235, 0.0127, 0.0635], ["Mg", 0.6557, 0.696, 0.5427], ["Mg", 0.4033, 0.6791, 0.0951], ["Mg", 0.1826, 0.5983, 0.067], ["Sc", 0.9713, 0.7825, 0.8957], ["O", 0.8662, 0.9284, 0.8311], ["O", 0.0416, 0.8598, 0.0998], ["O", 0.7066, 0.1009, 0.714], ["O", 0.0809, 0.4631, 0.0512], ["O", 0.0346, 0.894, 0.5634], ["O", 0.3565, 0.4656, 0.2711], ["O", 0.8247, 0.7382, 0.495], ["Mg", 0.6225, 0.4835, 0.0184], ["Mg", 0.7356, 0.3877, 0.5054], ["O", 0.1188, 0.0959, 0.0305], ["Sc", 0.2867, 0.0844, 0.2089], ["Mg", 0.0043, 0.0302, 0.1577], ["Sc", 0.0941, 0.2751, 0.0778], ["Sc", 0.6662, 0.7033, 0.233], ["Sc", 0.2729, 0.692, 0.8162], ["Sc", 0.6242, 0.985, 0.5764], ["Sc", 0.0036, 0.3717, 0.4915], ["O", 0.2822, 0.5117, 0.7872], ["O", 0.5637, 0.9062, 0.8617]]}, "run_times": ["r²SCAN and HSE06 on the channel's crystal in our DFT code (8 atoms): 8 s on 16 vCPUs (Intel Xeon).", "melt, quench and vibrations of the glass with PET-MAD, 6 runs (117 atoms): 1,901 to 2,045 s each on 4 vCPUs (AMD EPYC).", "r²SCAN relaxation of the glass in our DFT code, 6 runs (117 atoms): 92 to 457 s each on 16 vCPUs (AMD EPYC, Intel Xeon).", "levels of the glass in our DFT code, once with HSE06 and twice with dielectric-dependent PBE0, 6 runs (117 atoms): 309 to 605 s each on 16 vCPUs (AMD EPYC, Intel Xeon).", "melt and quench of the insulator on the channel with PET-MAD, 10 runs (288 atoms): 1,220 to 2,086 s each on 16 vCPUs (AMD EPYC, Intel Xeon).", "r²SCAN relaxation of the stack in our DFT code, 10 runs (384 atoms): 201 to 552 s each on 16 vCPUs (Intel Xeon)."]}